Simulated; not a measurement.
{"formula": "CuCl2", "space_group": "C2/m", "property": "relaxed structure and ground state", "method": {"name": "PBE0", "program": "dft", "in_general": "The crystal is relaxed with density functional theory in a plane-wave PAW code, using PBE0, a hybrid functional with a quarter of exact exchange, with spin. DFT starts from a learned potential's guess (PET-MAD or PET-OMat) where that lies near the starting structure, and from the starting structure too where the guess goes far. A few collinear magnetic orders are tried wherever a moment survives, and the relaxation keeps the starting symmetry unless such an order lowers it. All this is at 0 K, for perfectly ordered crystals, without zero-point energy, spin–orbit coupling, a Hubbard U or long-range dispersion forces. Here r²SCAN relaxes each crystal first and searches its magnetic orders. PBE0 then relaxes it again on a coarser k-mesh, and its energy is corrected to the usual mesh by the change that r²SCAN shows between the two. In HSE06, where we tested it, that leaves an error of about 2 meV per atom in an insulator, and up to 20 in a metal. Where both functionals give a crystal no moments and a gap of over 0.15 eV, and r²SCAN shows that the coarser mesh displaces its structure, that is corrected in the same way."}, "caution": "Some of these results are doubtful; see the notes after them.", "values": {"volume_Å3_per_atom": 26.58, "density_g_per_cm3": 2.8, "formation_energy_eV_per_atom": -0.74, "band_gap_eV": 3.8, "least_direct_gap_eV": 3.82, "magnetic_order": "antiferromagnetic", "net_spin_moment_μB_per_formula_unit": 0.0, "largest_atomic_spin_moment_μB": 0.65}, "structure": {"cell": {"a": 7.337, "b": 3.302, "c": 7.533, "beta": 119.11}, "sites": [["Cu", "2a", 0, 0, 0], ["Cl", "4i", 0.2891, 0, 0.7953]], "relaxed_in": "PBE0", "starting_structure": "a measured one from the Crystallography Open Database", "before_relaxation": {"space_group": "C2/m", "cell": {"a": 6.904, "b": 3.299, "c": 6.635, "beta": 119.5}, "sites": [["Cu", "2a", 0, 0, 0], ["Cl", "4i", 0.2754, 0, 0.7706]]}}, "measured": ["Measured at an unlisted temperature: a = 6.904 Å, b = 3.299 Å, c = 6.635 Å and β = 119.50° (Burns and Hawthorne, American Mineralogist 78, 187, 1993; COD 9001506). The relaxed volume is 21.2% larger. In the measured cell, the relaxed fractional coordinates put every atom within 0.15 Å of its measured place."], "notes_on_the_results": {"notes": ["Relaxed CuCl₂: space group C2/m, 3 atoms in the primitive cell, 26.58 Å³ per atom, 2.80 g/cm³", "Neighbours: Cu has 6 Cl (4 at 2.28 and 2 at 3.17 Å) [CuCl₄ square, angles 87 to 93°]. Cl has 3 Cu (2 at 2.28 and 1 at 3.17 Å, the nearest two 93° apart). The shortest Cu–Cu distance is 3.30 Å.", "The strongest bonds, judged by their lengths, form chains, and the shortest contact between those is Cu–Cl at 3.17 Å.", "Formation energy: −0.740 eV per atom, from fcc Cu (space group Fm-3m) and Cl₂ molecules.", "Magnetism: antiferromagnetic, with no net moment. Spins are opposed in half of the Cu–Cu pairs at 3.30 Å and in 1/4 at 4.02 Å. The spins form (1 1 −2) layers 2.5 Å apart, two up and two down. The moments within atomic spheres, whose radii are about 0.4 of each atom's shortest bond and so grow with it, are Cu ±0.65; Cl ±0.14 and 0.00 μB. r²SCAN searched the magnetic orders from ten collinear starts, and its best with opposed spins was then relaxed in PBE0, as were parallel spins. In PBE0 it lies 2.3 meV per Cu below them, give or take 12 on these k-meshes, which is too little to rank them. So that difference isn't given as the energy between orders. In r²SCAN itself, the best order with opposed spins lies 10.6 meV per Cu below parallel spins.", "r²SCAN had relaxed the crystal to 22.87 Å³ per atom.", "Band gap (PBE0): 3.80 eV, indirect. The least direct gap is 3.82 eV. That is in the zone of the magnetic cell, which is 4 times as large as the crystal's primitive cell and folds its bands. On this structure r²SCAN's gap is 1.30 eV, and its least direct gap is 1.34 eV."], "on_the_method": {"caveats": ["Its layers, chains or molecules are all but unbound in this functional, so its volume probably depends on where the relaxation stopped."]}}, "run_times": {"this_calculation": ["r²SCAN single point, 14 runs: from 4 s (3 atoms, 192 k-points, light settings) to 14 s (6 atoms, 96 k-points, spin-polarised, light settings) on 4 vCPUs, summing to 1.9 min.", "r²SCAN single point, 4 runs (12 atoms, spin-polarised): from 4 s to 17 s (both of those: 48 k-points, light settings) on 16 vCPUs, summing to 37 s.", "r²SCAN relaxation (3 atoms, 324 k-points, spin-polarised, 8 steps): 22 s on 4 vCPUs (Intel Xeon).", "r²SCAN relaxation, 4 runs (spin-polarised): from 6 s (3 atoms, 576 k-points, 2 steps) to 20 s (12 atoms, 200 k-points, 5 steps) on 16 vCPUs (AMD EPYC), summing to 43 s.", "PBE0 single point, 2 runs (spin-polarised): 14 s (3 atoms, 128 k-points) and 35 s (12 atoms, 32 k-points) on 16 vCPUs (AMD EPYC).", "PBEsol+U single point, 4 runs (spin-polarised): from 3 s (3 atoms, 50 k-points) to 7 s (12 atoms, 12 k-points) on 4 vCPUs, summing to 18 s.", "PBEsol+U search for the lowest filling of the orbitals, 2 runs (spin-polarised, light settings): 3 s (3 atoms, 50 k-points) and 7 s (12 atoms, 12 k-points) on 4 vCPUs.", "PBE0 single point, 2 runs (spin-polarised): 25 s (3 atoms, 128 k-points) and 3.3 min (12 atoms, 32 k-points) on 16 vCPUs (AMD EPYC).", "PBE0 relaxation, 4 runs (spin-polarised): from 8 s (3 atoms, 64 k-points, 2 steps) to 2.2 min (12 atoms, 32 k-points, 10 steps) on 16 vCPUs (AMD EPYC), summing to 3.8 min.", "r²SCAN single point with band energies, 3 runs (12 atoms, 135 k-points, spin-polarised): from 8 s (bands at 15 k-points) to 38 s (bands at 129 k-points) on 16 vCPUs (AMD EPYC), summing to 59 s.", "PBE0 single point with band energies (12 atoms, 24 k-points, bands at 9 k-points, spin-polarised): 34 s on 16 vCPUs (AMD EPYC).", "Together these used 3.2 vCPU-hours."]}}